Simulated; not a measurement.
{"material": "amorphous Si₆₀N₂₁H₁₉ at 2.172 g/cm³", "family": "covalent amorphous films", "design": {"base": "Si", "second": "H", "second_percent": 19, "third": "N", "third_percent": 21, "fourth": null, "fourth_percent": 0, "packing": 89}, "nominal_atomic_percent": {"H": 19.0, "N": 21.0, "Si": 60.0}, "method": "One cell of this glass, which learned potentials quenched from the melt and DFT then relaxed. One cell's values scatter about the glass's. Springs hindered gas molecules from forming while it was hot, and where there is Si they also hinder any O from bonding to C or H. The density is an input. So fast a quench leaves far more dangling bonds than a real film has, and the composition may really crystallise or unmix. VASP then calculated the cells in r²SCAN+rVV10 at one k-point, without spin. A cell counts as relaxed if no force is over 0.15 eV/Å. A learned potential proposes how the ions follow a strain or a field, and directions in which it slides are pinned. That can leave one cell's modulus a fifth too high. The moduli are Voigt's averages, an upper bound. Neighbours are counted within 0.4 Å of the sum of their covalent radii but not across four-membered rings, and their means are over the atoms other than hydrogen. The mean bond length averages each kind of bond's median, and leaves out bonds to hydrogen. The formation energy is from the elements' crystals and molecules, whose runs had their own cutoff and k-meshes, with no correction. The electrons' responses are plain r²SCAN's. The spectrum is of independent electrons on a finer mesh, with the empty bands raised by HSE06's shift. The index is at 633 nm, from ε∞ in a finite field, with that spectrum's dispersion. A defect's absorption can pull a cell's index below √ε∞.", "check_against_measurements": {"summary": "Against measurements on deposited films, at their measured densities, this method's mean error, and its root-mean-square error in a change, were: Young's modulus 15% high and 31% (9 cases, and 4 with no value); index 31% high and 76% (10 cases, and 7 with no value); dielectric constant κ 4% low and 23% (13 cases, and 1 with no value). Over amorphous materials of all sorts, they were 1% high and 2% for 50 bond lengths, and 1% high and 13% for 53 coordination numbers. The index did no better than predicting no change. No formation energy or thermal conductivity was compared.", "properties": {"Young's modulus": {"bar": "missed, with an error in a change of 31%, against a bar of 22% and 143% for predicting no change", "least_change_taken_as_resolved": "37%"}, "dielectric constant κ": {"bar": "missed, with an error in a change of 23%, against a bar of 15% and 40% for predicting no change", "least_change_taken_as_resolved": "27%"}, "mean bond length": {"bar": "missed, with an error in a change of 2.7% among films, against a bar of 2% and 22% for predicting no change", "least_change_taken_as_resolved": "4%"}, "mean coordination number": {"bar": "missed, with an error in a change of 13% (15% among films), against a bar of 10% and 69% for predicting no change", "least_change_taken_as_resolved": "17%"}}, "failed": {"refractive index": "an error in a change of 76%, against a bar of 3.5% and 18% for predicting no change"}}, "atoms_in_the_cell": {"H": 22, "N": 24, "Si": 69}, "density_g_per_cm3": 2.172, "youngs_modulus_gpa": 94.975, "mean_coordination": 3.72, "mean_bond_length_angstrom": 2.113, "formation_energy_ev_per_atom": -0.206, "pressure_gpa": -1.116, "bulk_modulus_gpa": 62.814, "shear_modulus_gpa": 38.051, "failures": [], "structure_from_the_learned_potential": {"cubic_cell_side_angstrom": 12.063, "positions_angstrom": {"H": [[11.593, 8.161, 2.511], [6.281, 5.282, 11.264], [5.094, 1.402, 3.664], [4.562, 2.223, 10.432], [3.795, 5.15, 0.425], [10.042, 0.264, 4.63], [6.32, 7.304, 5.228], [7.913, 2.137, 4.362], [8.1, 0.149, 10.515], [7.306, 0.018, 3.288], [2.873, 12.004, 7.123], [0.113, 9.579, 0.618], [8.242, 3.721, 6.363], [10.171, 3.967, 2.716], [10.101, 1.815, 8.637], [5.105, 5.781, 8.926], [7.752, 3.168, 10.91], [11.678, 10.266, 10.152], [7.87, 3.759, 8.731], [10.225, 4.309, 10.072], [5.602, 0.247, 7.684], [5.853, 1.482, 9.723]], "N": [[10.424, 10.444, 2.205], [9.366, 0.935, 1.338], [8.546, 2.75, 11.395], [5.868, 3.144, 7.106], [0.47, 0.895, 10.185], [11.948, 0.096, 0.643], [0.452, 6.647, 9.458], [2.97, 5.867, 10.43], [1.459, 1.997, 7.899], [6.045, 3.914, 4.238], [5.799, 1.493, 2.934], [11.255, 2.68, 11.855], [5.209, 2.257, 9.654], [2.827, 6.565, 7.803], [7.774, 3.247, 1.956], [0.731, 4.75, 7.456], [7.966, 11.303, 3.268], [2.018, 1.735, 11.846], [9.682, 8.067, 0.703], [6.712, 0.913, 0.463], [9.633, 5.09, 0.428], [8.231, 10.543, 0.476], [3.331, 3.92, 8.429], [1.03, 3.878, 10.061]], "Si": [[4.529, 2.688, 8.138], [7.587, 9.91, 6.792], [10.413, 6.63, 0.018], [4.151, 7.821, 2.704], [5.9, 10.202, 10.196], [8.99, 4.584, 2.019], [0.514, 0.75, 8.545], [8.104, 6.124, 3.543], [1.941, 11.16, 2.792], [9.523, 6.729, 7.72], [3.764, 7.199, 11.233], [5.528, 4.342, 5.867], [1.091, 6.432, 7.832], [2.74, 10.066, 4.63], [2.505, 2.344, 4.954], [7.226, 11.597, 11.555], [5.983, 6.646, 11.8], [10.733, 0.896, 5.784], [7.585, 2.996, 7.488], [1.383, 5.766, 4.494], [1.238, 0.161, 11.623], [10.384, 9.569, 9.858], [10.848, 7.182, 9.692], [2.472, 8.03, 0.922], [10.238, 8.706, 2.237], [3.335, 4.56, 5.019], [4.866, 4.81, 3.238], [9.738, 5.58, 5.676], [9.949, 3.743, 11.397], [3.751, 9.302, 10.141], [1.16, 4.817, 2.31], [2.927, 1.421, 7.023], [8.913, 9.185, 11.646], [11.924, 4.628, 5.937], [7.478, 7.776, 7.964], [3.227, 2.121, 0.984], [5.736, 10.838, 7.908], [4.956, 9.836, 3.633], [8.992, 11.345, 1.857], [3.353, 4.313, 1.56], [3.658, 5.534, 8.903], [0.127, 2.542, 5.027], [11.707, 11.266, 7.07], [5.968, 6.629, 6.524], [10.336, 7.882, 5.822], [2.118, 1.409, 2.898], [0.568, 7.87, 6.077], [7.356, 9.987, 4.273], [9.519, 10.79, 7.957], [1.607, 3.622, 8.427], [8.886, 8.231, 3.999], [1.575, 9.932, 6.657], [2.698, 10.247, 11.979], [3.814, 7.546, 6.763], [11.998, 10.712, 1.561], [0.693, 2.49, 10.987], [0.64, 6.401, 0.674], [2.78, 7.728, 4.616], [3.644, 9.644, 7.822], [6.077, 6.529, 2.204], [5.224, 0.935, 1.38], [7.153, 8.212, 10.378], [1.269, 5.581, 10.62], [9.215, 1.127, 7.631], [11.005, 1.485, 1.063], [8.063, 1.975, 0.783], [4.13, 10.934, 1.678], [6.947, 2.723, 3.406], [0.115, 2.675, 2.733]]}}, "structure_relaxed_by_dft": {"cubic_cell_side_angstrom": 12.063, "positions_angstrom": {"H": [[11.597, 8.132, 2.561], [6.361, 5.277, 11.288], [5.13, 1.323, 3.678], [4.625, 2.326, 10.487], [3.869, 5.018, 0.296], [10.013, 0.263, 4.567], [6.363, 7.295, 5.215], [7.917, 2.07, 4.394], [8.094, 0.141, 10.47], [7.291, 0.018, 3.243], [2.894, 12.043, 7.341], [0.109, 9.533, 0.601], [8.228, 3.75, 6.393], [10.191, 3.957, 2.725], [10.234, 1.84, 8.534], [5.13, 5.798, 8.928], [7.751, 3.154, 10.928], [11.704, 10.256, 10.118], [7.851, 3.736, 8.773], [10.218, 4.327, 10.055], [5.595, 0.28, 7.666], [5.876, 1.537, 9.734]], "N": [[10.433, 10.431, 2.189], [9.4, 0.93, 1.333], [8.554, 2.742, 11.404], [5.855, 3.148, 7.112], [0.468, 0.929, 10.145], [11.949, 0.059, 0.582], [0.433, 6.65, 9.473], [2.967, 5.886, 10.446], [1.411, 2.052, 7.86], [6.113, 3.932, 4.246], [5.797, 1.499, 2.926], [11.26, 2.682, 11.842], [5.212, 2.299, 9.66], [2.818, 6.604, 7.843], [7.798, 3.222, 1.979], [0.717, 4.821, 7.423], [7.941, 11.289, 3.228], [2.019, 1.713, 11.828], [9.683, 8.06, 0.735], [6.749, 0.882, 0.476], [9.625, 5.08, 0.438], [8.263, 10.546, 0.451], [3.312, 3.958, 8.43], [1.029, 3.908, 10.051]], "Si": [[4.502, 2.718, 8.154], [7.555, 9.923, 6.795], [10.411, 6.622, 0.04], [4.055, 7.857, 2.842], [5.882, 10.232, 10.198], [9.005, 4.57, 2.037], [0.392, 0.846, 8.497], [8.123, 6.137, 3.59], [1.933, 11.078, 2.794], [9.466, 6.704, 7.737], [3.788, 7.185, 11.282], [5.505, 4.343, 5.862], [1.077, 6.511, 7.841], [2.697, 10.016, 4.686], [2.506, 2.209, 4.934], [7.248, 11.59, 11.538], [6.017, 6.627, 11.848], [10.708, 0.906, 5.716], [7.574, 3.006, 7.507], [1.426, 5.628, 4.354], [1.229, 0.153, 11.554], [10.396, 9.56, 9.854], [10.83, 7.169, 9.689], [2.477, 8.03, 0.968], [10.238, 8.691, 2.278], [3.337, 4.428, 4.945], [4.885, 4.762, 3.203], [9.786, 5.63, 5.678], [9.951, 3.742, 11.385], [3.773, 9.264, 10.142], [1.244, 4.712, 2.198], [2.909, 1.429, 7.063], [8.941, 9.181, 11.648], [11.962, 4.664, 5.871], [7.422, 7.777, 7.976], [3.26, 2.05, 0.944], [5.721, 10.87, 7.917], [4.923, 9.888, 3.666], [9.006, 11.341, 1.843], [3.444, 4.23, 1.471], [3.667, 5.569, 8.914], [0.143, 2.542, 5.008], [11.661, 11.317, 7.052], [5.906, 6.652, 6.5], [10.307, 7.977, 5.923], [2.165, 1.324, 2.851], [0.526, 8.086, 6.22], [7.318, 9.984, 4.242], [9.506, 10.79, 7.954], [1.58, 3.674, 8.397], [8.891, 8.254, 4.064], [1.572, 10.09, 6.765], [2.69, 10.22, 11.959], [3.727, 7.573, 6.715], [12.003, 10.689, 1.521], [0.706, 2.513, 10.974], [0.641, 6.391, 0.687], [2.471, 7.678, 4.7], [3.644, 9.65, 7.839], [5.997, 6.59, 2.253], [5.252, 0.885, 1.377], [7.143, 8.229, 10.389], [1.262, 5.599, 10.63], [9.227, 1.153, 7.599], [11.045, 1.464, 1.047], [8.085, 1.959, 0.793], [4.117, 10.896, 1.681], [6.972, 2.693, 3.431], [0.199, 2.613, 2.686]]}}, "run_times": ["melt and quenches on learned NEPs in LAMMPS, and an anneal on PET-MAD-S 1.6, 6 runs (115 atoms): 4,124 to 5,783 s each on 4 vCPUs (AMD EPYC).", "r²SCAN+rVV10 relaxation in VASP, 6 runs (115 atoms): 536 to 1,164 s each on 16 vCPUs (AMD EPYC, Intel Xeon).", "r²SCAN response to a field in VASP, 4 runs (115 atoms): 1,492 to 3,026 s each on 16 vCPUs (AMD EPYC, Intel Xeon).", "r²SCAN+rVV10 force constants in VASP, 4 runs (115 atoms): 980 to 1,071 s each on 16 vCPUs (AMD EPYC).", "r²SCAN+rVV10 elastic constants in VASP, 6 runs (115 atoms): 889 to 2,043 s each on 16 vCPUs (AMD EPYC, Intel Xeon).", "HSE06 levels in VASP, 4 runs (115 atoms): 104 to 153 s each on 16 vCPUs (AMD EPYC, Intel Xeon).", "r²SCAN optical spectrum in VASP, 4 runs (115 atoms): 429 to 644 s each on 16 vCPUs (AMD EPYC, Intel Xeon).", "r²SCAN response to a field in VASP (again, by damped steps, as the Born charges had missed their sum rule) (115 atoms): 5,014 s on 16 vCPUs (AMD EPYC)."]}